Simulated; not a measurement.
{"formula": "Cs2FeSe2", "space_group": "Ibam", "property": "magnetic ground state among collinear orders", "method": {"name": "r²SCAN+rVV10", "program": "dft", "known_error": "On insulators without a U in our tests, it told rightly whether a magnet has a net moment or is an antiferromagnet in 124 of 135, missed measured ordered moments by 0.4 μB on average, and gave an order to 9 of 22 that really have none. Its competing phases and elements may have used any of our builds. Put on one zero, their energies agreed within 0.13 meV per atom in nine of ten, but about one magnetic run in fifty ended in another state."}, "notes": ["The moments are spins alone, and a site's is that within a sphere whose radius is about 0.4 of its atom's shortest bond.", "Without a U, the gap in r²SCAN+rVV10 of a compound with moments on an open d shell can be several times too narrow.", "r²SCAN puts the magnetic metals Cr, Fe and Co too low in energy beside many of their compounds, so this crystal's energy above the hull may be too high."], "caution": "Some of these results are doubtful; see the notes after them.", "structure": {"cell": {"a": 7.502, "b": 14.298, "c": 6.425}, "sites": [["Cs", "8j", 0.1631, 0.3507, 0], ["Fe", "4a", 0, 0, 0.25], ["Se", "8j", 0.1752, 0.0947, 0]], "relaxed_in": "r²SCAN+rVV10", "starting_structure": "a calculated one from the Alexandria database"}, "values": {"magnetic_order": "ferromagnetic", "kind_of_order_is_decided_in_this_method": false, "net_moment_μB_per_formula_unit": 4.0, "magnetisation_T": 0.27, "site_moments_μB": {"Fe": 3.37, "Se": 0.11}, "list_of_orders": [{"order": "spins opposed in none of the Fe–Fe pairs at 3.21 Å, none at 7.50 Å and all at 8.07 Å", "energy_meV_per_magnetic_atom": -0.2}, {"order": "spins opposed in none of the Fe–Fe pairs at 3.21 Å, none at 7.50 Å and half at 8.07 Å", "energy_meV_per_magnetic_atom": -0.1}, {"order": "parallel spins", "energy_meV_per_magnetic_atom": 0}, {"order": "spins opposed in none of the Fe–Fe pairs at 3.21 Å, all at 7.50 Å and half at 8.07 Å", "energy_meV_per_magnetic_atom": 0.4}, {"order": "spins opposed in all of the Fe–Fe pairs at 3.21 Å, none at 7.50 Å and none at 8.07 Å", "energy_meV_per_magnetic_atom": 180}]}, "ground_state": {"method": "r²SCAN+rVV10", "program": "dft", "energy_above_hull_meV_per_atom": 25}, "notes_on_the_results": {"notes": ["By their coarse meshes of k-points, the list's energies can be several meV off.", "The magnetic order is undecided, since the lowest states are too close to rank with confidence. One of them has opposed spins and no net moment, and the values are for another.", "No state is clearly lower than this one, of those found from ten collinear starts. The list's distances and energies, per Fe, are from rougher runs with fewer k-points, on the structure relaxed from parallel spins. With the full k-points, and relaxed only where that promised a gain, the best other state lies 0.1 meV per Fe lower. That is so slight that parallel spins are shown by convention. The gap depends on the order: in r²SCAN+rVV10 and on the same k-points, another state, with opposed spins and no net moment, has a gap that is 0.07 eV wider. The list leaves out further states, from +160 up."]}}